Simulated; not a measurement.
{"title": "Sn in place of C, by its depth in H-covered diamond(111)", "sort": "surface segregation", "process": "epitaxy on diamond from the vapour, or its doping, pretreatment or contamination", "equation": "Sn (deep) + C (shallow) → Sn (shallow) + C (deep)", "surface": "H-covered diamond(111): unreconstructed. Each dangling bond bears H.", "series": [{"series": "surface segregation, as the crystal changes (dopant: Sn; face: (111); cover: H)", "what_changes": "the crystal", "here": "diamond"}, {"series": "surface segregation, as the dopant changes (crystal: diamond; face: (111); cover: H)", "what_changes": "the dopant", "here": "Sn"}, {"series": "surface segregation, as the face changes (dopant: Sn; crystal: diamond; cover: H)", "what_changes": "the face", "here": "(111)"}], "method": {"slab": "The slab has 12 atomic layers, and was built at the bulk's r²SCAN+rVV10 lattice constants. Its lowest two layers are held, as is the underside's ending of H. The top's reconstruction and cover were chosen, and weren't tested against others. The dopant was relaxed from the lattice's sites. No other form, such as an interstitial, was searched for. For this record DFT relaxed all but the 48 held atoms of the slab's 224 (SnC₁₉₁H₃₂), in a periodic cell of 10.06 by 10.06 Å at 120° (0.88 nm²) that is 25 Å high. Any DFT that went into making the slab beforehand, as for its lattice constants, was done in our DFT code, another plane-wave PAW code.", "dft": "Plane-wave PAW DFT in VASP 6.6.1, with a cutoff of 500 eV, a 2×2 mesh of k-points shifted from Γ by 0.5 and 0.5 of a step, Gaussian smearing of 0.02 eV and a dipole correction. The PAW datasets are VASP's C_GW_new, H_GW and Sn_d, whose projectors are applied in real space on slabs. Structures were converged on r²SCAN+rVV10's own forces, to 0.03 eV/Å unless a doubt says otherwise, by our optimiser, in which a learned potential only chooses the next point. Each energy is then a single point from a fresh start, with its total moment held at a whole number. Where a closed shell on a slab had orbitals that polarise easily, or a narrow gap, a start with opposed moments was tried too, and a triplet if that won, if the gap was narrow or, in r²SCAN+rVV10, if one atom had filled and empty levels close together. A molecule with a small gap was tried at other total moments. Other methods began from r²SCAN+rVV10's moments, and on a slab kept an open shell's total. The lowest state is given, and that search can miss a lower one. The values in HSE06-D3(BJ), rev-vdW-DF2 and RPBE are such single points on r²SCAN+rVV10's structures, and not those methods' own minima or saddles. RPBE has no dispersion term, so can put a state that dispersion binds, as it does a large adsorbed molecule, far too high. Short launches in RPBE start each run, seed its spins, and print the charges of r²SCAN+rVV10's orbitals, which they then hold still. Their energies and forces, of which VASP can warn, aren't used.", "search": "Each slab was relaxed by DFT from the built lattice, with no search for rebuilt forms, so a lower form may exist."}, "known_errors": ["This sort of step missed our check against measurements. Against 6 measured segregation enthalpies on Si(001) and Ge(001), r²SCAN+rVV10 was off by 0.29 eV on average (53% of their mean size), and too low in 4. On the same structures the error was 0.30 eV (53%) in HSE06-D3(BJ), 0.26 eV (47%) in rev-vdW-DF2, 0.28 eV (51%) in RPBE. Of 9 differences over 0.3 eV between those cases, r²SCAN+rVV10 had the right sign in 8, and was off by 0.39 eV (72%) on average. The references are all one laboratory's, from growth that may not have reached equilibrium, and no compound was checked. These checks, and any counts of repeated searches, are from calculations in our DFT code, another code. On our DFT code's structures for 81 cases, VASP's barriers and energies differed from that code's by a mean 0.016 eV in r²SCAN+rVV10 (1.4% of their mean size), by 0.009 eV or less in HSE06-D3(BJ) and RPBE (under 1%), and by 0.031 eV in rev-vdW-DF2 (3%). In the 38 quickest of 64 cases that were repeated whole, r²SCAN+rVV10's values differed by a median 0.013 eV (1%). But three of those searches ended with another path or site, and had values up to fourfold, or 1.5 eV, apart.", "In our DFT code, a finer k-mesh moved barriers and reaction energies by under 0.01 eV on average (under 1%), and by 0.17 eV at most.", "Segregation energies can depend more on the k-mesh than that average, where the dopant gives a carrier. A dopant can also give its carrier to the surface's own states, and its energy then needn't have levelled off by the deep reference's layer. Those tests were in our DFT code.", "Energies are electronic ones, extrapolated to no smearing, with no zero-point, thermal or entropy terms and no spin–orbit coupling. They hold for this slab and coverage, and the slab's size wasn't varied for this case."], "doubts": ["Some of these results are doubtful; see the notes after them."], "values": [{"quantity": "segregation energy to the top atomic layer", "definition": "The neutral slab's energy with the Sn atom there, less that with it in the eighth atomic layer, so it's negative where the shallower site is favoured. There is one Sn atom to 88 Å² of the face, so neither state is the dilute bulk's. In a covered site the Sn atom starts bonded to that site's H.", "eV": {"r²SCAN+rVV10": -6.86, "HSE06-D3(BJ)": -6.45, "rev-vdW-DF2": -6.69, "RPBE": -6.74}, "agreement": "The slab's 3 methods with dispersion agree on the sign, and span 0.41 eV, or 6% of r²SCAN+rVV10's value. RPBE, without dispersion, has the same sign as r²SCAN+rVV10."}, {"quantity": "segregation energy to the second atomic layer", "definition": "As for the value before, at this site.", "eV": {"r²SCAN+rVV10": -4.37, "HSE06-D3(BJ)": -4.16, "rev-vdW-DF2": -4.16, "RPBE": -4.14}, "agreement": "The slab's 3 methods with dispersion agree on the sign, and span 0.21 eV, or 5% of r²SCAN+rVV10's value. RPBE, without dispersion, has the same sign as r²SCAN+rVV10."}, {"quantity": "segregation energy to the third atomic layer", "definition": "As for the value before, at this site.", "eV": {"r²SCAN+rVV10": -1.8, "HSE06-D3(BJ)": -1.73, "rev-vdW-DF2": -1.75, "RPBE": -1.77}, "agreement": "The slab's 3 methods with dispersion agree on the sign, and span 0.07 eV, or 4% of r²SCAN+rVV10's value. RPBE, without dispersion, has the same sign as r²SCAN+rVV10."}, {"quantity": "segregation energy to the fourth atomic layer", "definition": "As for the value before, at this site.", "eV": {"r²SCAN+rVV10": -0.32, "HSE06-D3(BJ)": -0.3, "rev-vdW-DF2": -0.34, "RPBE": -0.35}, "agreement": "The slab's 3 methods with dispersion agree on the sign, and span 0.04 eV, or 13% of r²SCAN+rVV10's value. RPBE, without dispersion, has the same sign as r²SCAN+rVV10."}], "notes": ["HSE06-D3(BJ)'s exact exchange is on VASP's coarser grid (PRECFOCK = Fast). "], "states": {"about": "All of these are r²SCAN+rVV10's, unless a key names another method. An atom's number is its place in the cell, and a bonded neighbour is any atom within about 1.3 times the sum of the covalent radii, which at a saddle can be a mere contact. A slab's gap and edges are those of the whole thin slab at its k-points, surface states and underside included, so they aren't the material's own. Those points omit Γ, so they can overstate even the slab's gap, and serve only to compare states. The dipole is the whole cell's, and is positive where its positive end is on top. Bader's charges are from VASP's smooth valence density, in basins that critic2 found, and in tests lay up to 0.23 e from those of our DFT code (about 6% of Si's, and 10% of H's). ", "each": [{"state": "Sn in the top atomic layer", "formula": "SnC₁₉₁H₃₂", "forms_relaxed_by_dft": 1, "bonded_neighbours_Å": {"Sn6": "H223 1.68, C23 2.04, C22 2.04, C18 2.04, C10 2.72, C7 2.72"}, "bader_charges_e": {"Sn6": 1.45}, "gap_eV": {"r²SCAN+rVV10": 2.71, "HSE06-D3(BJ)": 3.01}, "band_edges_from_the_vacuum_eV": {"r²SCAN+rVV10": {"highest_filled": -3.27, "lowest_empty": -0.56}, "HSE06-D3(BJ)": {"highest_filled": -3.67, "lowest_empty": -0.66}}, "dipole_e_Å": 0.0, "positions_Å": "Sn6 2.52 2.90 18.66; C7 5.12 2.92 17.85; C10 1.20 5.15 17.85; C18 2.52 1.28 17.41; C22 1.11 3.71 17.41; C23 3.92 3.71 17.41; H223 2.52 2.91 20.34"}, {"state": "Sn in the second atomic layer", "formula": "SnC₁₉₁H₃₂", "forms_relaxed_by_dft": 1, "bonded_neighbours_Å": {"Sn18": "10 C at 1.91 to 2.69"}, "bader_charges_e": {"Sn18": 1.5}, "gap_eV": {"r²SCAN+rVV10": 2.93, "HSE06-D3(BJ)": 3.28}, "band_edges_from_the_vacuum_eV": {"r²SCAN+rVV10": {"highest_filled": -3.48, "lowest_empty": -0.55}, "HSE06-D3(BJ)": {"highest_filled": -3.86, "lowest_empty": -0.58}}, "dipole_e_Å": 0.04, "positions_Å": "C1 0.86 0.50 18.13; C2 4.17 0.50 18.13; C6 2.52 3.36 18.13; C17 -0.08 1.43 17.40; Sn18 2.52 1.45 18.08; C19 5.11 1.43 17.40; C22 1.24 3.71 17.40; C23 3.80 3.71 17.40; C29 1.20 -0.79 17.40; C30 3.83 -0.79 17.40; C34 2.52 1.45 15.84"}, {"state": "Sn in the third atomic layer", "formula": "SnC₁₉₁H₃₂", "forms_relaxed_by_dft": 1, "bonded_neighbours_Å": {"Sn34": "13 C at 1.91 to 2.59"}, "bader_charges_e": {"Sn34": 1.7}, "gap_eV": {"r²SCAN+rVV10": 2.67, "HSE06-D3(BJ)": 2.93}, "band_edges_from_the_vacuum_eV": {"r²SCAN+rVV10": {"highest_filled": -3.21, "lowest_empty": -0.54}, "HSE06-D3(BJ)": {"highest_filled": -3.61, "lowest_empty": -0.69}}, "dipole_e_Å": -0.05, "positions_Å": "C1 1.18 0.68 18.10; C2 3.85 0.68 18.10; C6 2.52 3.00 18.10; C18 2.52 1.45 18.06; C33 -0.06 1.47 15.83; Sn34 2.52 1.45 16.10; C35 5.09 1.47 15.83; C38 1.21 3.68 15.83; C39 3.82 3.68 15.83; C45 1.24 -0.79 15.83; C46 3.79 -0.79 15.83; C50 2.52 -0.26 15.24; C54 1.04 2.31 15.24; C55 4.00 2.31 15.24"}, {"state": "Sn in the fourth atomic layer", "formula": "SnC₁₉₁H₃₂", "forms_relaxed_by_dft": 1, "bonded_neighbours_Å": {"Sn54": "16 C at 1.88 to 2.65"}, "bader_charges_e": {"Sn54": 1.68}, "gap_eV": {"r²SCAN+rVV10": 2.66, "HSE06-D3(BJ)": 2.94}, "band_edges_from_the_vacuum_eV": {"r²SCAN+rVV10": {"highest_filled": -3.27, "lowest_empty": -0.61}, "HSE06-D3(BJ)": {"highest_filled": -3.68, "lowest_empty": -0.74}}, "dipole_e_Å": -0.09, "positions_Å": "C17 -0.06 1.42 17.51; C18 2.58 1.42 17.51; C22 1.26 3.70 17.51; C33 -0.27 1.30 16.00; C34 2.78 1.30 16.00; C38 1.26 3.94 16.00; C49 -0.05 -0.05 15.36; C50 2.57 -0.05 15.36; C53 -1.33 2.16 15.36; Sn54 1.26 2.18 15.34; C55 3.84 2.16 15.36; C58 -0.01 4.43 15.36; C59 2.53 4.43 15.36; C70 1.26 2.18 13.45; C81 1.26 0.70 13.18; C85 -0.02 2.92 13.18; C86 2.54 2.92 13.18"}, {"state": "Sn in the eighth atomic layer", "formula": "SnC₁₉₁H₃₂", "forms_relaxed_by_dft": 1, "bonded_neighbours_Å": {"Sn114": "16 C at 1.87 to 2.61"}, "bader_charges_e": {"Sn114": 1.68}, "gap_eV": {"r²SCAN+rVV10": 2.6, "HSE06-D3(BJ)": 2.89}, "band_edges_from_the_vacuum_eV": {"r²SCAN+rVV10": {"highest_filled": -3.19, "lowest_empty": -0.59}, "HSE06-D3(BJ)": {"highest_filled": -3.59, "lowest_empty": -0.69}}, "dipole_e_Å": -0.06, "positions_Å": "C81 1.20 0.69 13.36; C82 3.83 0.69 13.36; C86 2.52 2.97 13.36; C97 0.98 0.57 11.87; C98 4.05 0.57 11.87; C102 2.52 3.22 11.87; C113 -0.07 1.43 11.25; Sn114 2.52 1.45 11.25; C115 5.11 1.43 11.25; C118 1.24 3.71 11.25; C119 3.79 3.71 11.25; C125 1.20 -0.78 11.25; C126 3.83 -0.78 11.25; C130 2.52 1.45 9.37; C146 2.52 -0.02 9.09; C150 1.24 2.19 9.09; C151 3.79 2.19 9.09"}]}, "notes_on_the_results": {"doubts": ["As DFT relaxed the state “Sn in the top atomic layer”, Sn6–C34, Sn6–C38 and Sn6–C39 parted.", "As DFT relaxed the state “Sn in the second atomic layer”, Sn18–C50, Sn18–C54 and Sn18–C55 parted."]}, "run_times": ["r²SCAN+rVV10 relaxation in VASP, with the learned potential PET-MAD choosing the steps, 5 runs (224 atoms): 1,370 to 2,303 s each on 32 vCPUs (AMD EPYC, Intel Xeon).", "r²SCAN+rVV10 single point in VASP, after a rough start in RPBE, 5 runs (224 atoms): 439 to 911 s each on 32 vCPUs (AMD EPYC, Intel Xeon).", "rev-vdW-DF2 single point in VASP, after a rough start in RPBE, 5 runs (224 atoms): 349 to 700 s each on 32 vCPUs (AMD EPYC, Intel Xeon).", "RPBE single point in VASP, after a rough start in RPBE, 5 runs (224 atoms): 228 to 677 s each on 32 vCPUs (AMD EPYC).", "HSE06-D3(BJ) single point in VASP, after a rough start in RPBE, 5 runs (224 atoms): 3,410 to 5,660 s each on 32 vCPUs (AMD EPYC, Intel Xeon)."]}